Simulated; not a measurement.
{"formula": "Hf3Zr2Ga3", "space_group": "P6_3/mcm", "property": "relaxed structure and formation energy", "method": {"name": "r²SCAN", "program": "dft", "known_error": "On alloys and other crystals with few anions or none in our tests, it missed measured formation enthalpies by 0.05 eV per atom and volumes by 1.5% on average. Its competing phases and elements may have used any of our builds. Put on one zero, their energies agreed within 0.13 meV per atom in nine of ten, but about one magnetic run in fifty ended in another state."}, "notes": ["A learned potential took the relaxation's first steps, and DFT finished it. No distortion of lower symmetry was looked for, except any that an order of spins or orbitals brings, so the crystal may be unstable against one.", "The values with spin–orbit coupling rest on a further run, with no atom moved and the spins started along c. All the others leave it out.", "The hull is built from a list of measured and predicted phases of these elements, in the same method. Most of those were relaxed by a learned potential and then loosely by DFT, which in a few left the potential's cell as it was.", "In our tests the cohesive energies of 22 transition metals missed by 0.4 eV per atom on average, and a compound carries its elements' errors in proportion.", "The states at the Fermi level are averaged over about 0.1 eV.", "The formation energy is relative to hcp Hf, ω-Zr (lower in r²SCAN than its usual form) and α-Ga.", "Our list of phases has no other structure of this formula, so none was compared."], "caution": "Some of these results are doubtful; see the notes after them.", "structure": {"cell": {"a": 8.013, "c": 5.712}, "sites": [["Hf", "6g", 0.2413, 0, 0.25], ["Zr", "4d", "1/3", "2/3", 0], ["Ga", "6g", 0.6086, 0, 0.25]], "relaxed_in": "r²SCAN", "before_relaxation": {"source": "a calculated one, made by putting other elements into a structure from the Materials Project or the Crystallography Open Database and relaxing it with the learned potential PET-OMat", "space_group": "P6_3/mcm", "cell": {"a": 8.039, "c": 5.745}, "sites": [["Hf", "6g", 0.2401, 0, 0.25], ["Zr", "4d", "1/3", "2/3", 0], ["Ga", "6g", 0.6082, 0, 0.25]]}}, "values": {"formation_energy_eV_per_atom": -0.528, "energy_above_hull_meV_per_atom": 20, "cohesive_energy_eV_per_atom": 5.4, "band_gap_eV": 0.0, "states_at_fermi_level_per_eV_per_atom": 0.61, "unenhanced_sommerfeld_coefficient_mJ_per_K2_per_mol_of_atoms": 1.43, "density_g_per_cm3": 9.69, "volume_Å3_per_atom": 19.85, "magnetic_order": "ferromagnetic", "kind_of_order_is_decided_in_this_method": true, "net_moment_μB_per_formula_unit": 1.11, "formation_energy_with_spin_orbit_eV_per_atom": -0.528, "band_gap_with_spin_orbit_eV": 0.0, "states_at_fermi_level_with_spin_orbit_per_eV_per_atom": 0.63, "dimensions_of_bonding": 3, "is_polar": false, "nearest_neighbours_Å": {"Hf–Ga": 2.74, "Zr–Ga": 2.85}, "neighbours": {"Hf": "5 Ga (2 at 2.74, 1 at 2.94 and 2 at 3.10 Å), 6 Hf (2 at 3.35 and 4 at 3.45 Å) and 4 Zr at 3.42 Å", "Zr": "6 Ga at 2.85 Å, 2 Zr at 2.86 Å and 6 Hf at 3.42 Å", "Ga": "5 Hf (2 at 2.74, 1 at 2.94 and 2 at 3.10 Å) and 4 Zr at 2.85 Å"}, "shortest_distances_of_other_pairs_Å": {"Ga–Ga": 3.34}, "lowest_mixture_of_other_formulas": [{"formula": "Hf5Zr5Ga6", "space_group": "Amm2", "share_of_atoms": 0.667, "formation_energy_eV_per_atom": -0.556, "structure_is_from": "the Materials Project"}, {"formula": "Hf2Ga", "space_group": "I4/mcm", "share_of_atoms": 0.25, "formation_energy_eV_per_atom": -0.466, "structure_is_from": "the Materials Project"}, {"formula": "ZrGa", "space_group": "I4_1/amd", "share_of_atoms": 0.083, "formation_energy_eV_per_atom": -0.724, "structure_is_from": "the Materials Project"}], "energy_above_that_mixture_meV_per_atom": 20}, "notes_on_the_results": {"notes": ["DFT often gives a metal weak moments that the real one lacks, so this one's may not be real."]}, "run_times": {"relaxation_and_ground_state": ["The learned potential PET-MAD, first guess at the structure, which DFT may not use (16 atoms): 10 s on 4 vCPUs (AMD EPYC).", "r²SCAN single point, 10 runs (16 atoms): from 31 s (150 k-points, light settings) to 3.4 min (150 k-points, spin-polarised, light settings) on 4 vCPUs (Intel Xeon), summing to 14 min.", "r²SCAN single point, 16 runs (spin-polarised, light settings): from 11 s (16 atoms, 150 k-points) to 4.5 min (32 atoms, 108 k-points) on 16 vCPUs, summing to 21 min.", "r²SCAN relaxation, 6 runs (16 atoms): from 16 s (175 k-points, 5 steps) to 41 s (175 k-points, spin-polarised, 2 steps) on 16 vCPUs, summing to 2.3 min.", "r²SCAN relaxation (16 atoms, 175 k-points, spin-polarised, 2 steps): 8.9 min on 16 vCPUs (AMD EPYC).", "r²SCAN relaxation (16 atoms, 175 k-points, spin-polarised, 6 steps): 1.7 min on one H100 GPU.", "r²SCAN single point (16 atoms, 324 k-points, spin-polarised): 5.3 min on 16 vCPUs (Intel Xeon).", "r²SCAN single point with band energies (16 atoms, 324 k-points, bands at 78 k-points, spin-polarised): 99 s on 16 vCPUs (Intel Xeon).", "r²SCAN single point with density of states (16 atoms, 80 k-points, 640-point k-mesh for the density of states, spin-polarised): 32 s on 4 vCPUs (AMD EPYC 9R45).", "r²SCAN+SOC single point with density of states (16 atoms, 80 k-points, 640-point k-mesh for the density of states): 2.5 min on 16 vCPUs (Intel Xeon).", "Together these used 12 vCPU-hours and 1.7 min of an H100."]}}